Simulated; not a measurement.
{"formula": "USi3", "space_group": "Pm-3m", "property": "relaxed structure and ground state", "method": {"name": "r²SCANh", "program": "dft", "in_general": "The crystal is relaxed with density functional theory in a plane-wave PAW code, using r²SCANh, a hybrid of r²SCAN with a tenth of exact exchange, with spin. DFT starts from a learned potential's guess (PET-MAD or PET-OMat) where that lies near the starting structure, and from the starting structure too where the guess goes far. A few collinear magnetic orders are tried wherever a moment survives, and the relaxation keeps the starting symmetry unless such an order lowers it. All this is at 0 K, for perfectly ordered crystals, without zero-point energy, spin–orbit coupling, a Hubbard U or long-range dispersion forces. Here r²SCAN relaxes each crystal first and searches its magnetic orders. r²SCANh then relaxes it again on a coarser k-mesh, and its energy is corrected to the usual mesh by the change that r²SCAN shows between the two. That leaves an error of about 2 meV per atom in an insulator, and up to 20 in a metal. Where both functionals give a crystal no moments and a gap of over 0.15 eV, and r²SCAN shows that the coarser mesh displaces its structure, that is corrected in the same way.", "caveats": ["Elemental U has several states of the f electrons in r²SCANh, and we haven't checked that the lowest is found. So a formation energy is less sure than usual.", "The moments on uranium are the spins alone, without the orbital moment, which opposes the spin and is usually as large or larger. The real moments on uranium, and their order, may be quite different, and in many such metals they vanish."]}, "notes": ["The moments on uranium are the spins alone, without the orbital moment, which opposes the spin and is usually as large or larger. The real moments on uranium, and their order, may be quite different, and in many such metals they vanish.", "Uranium has no stable isotope, so this crystal is radioactive.", "r²SCANh began from r²SCAN's result, and ran on a coarser k-mesh. Its energy is corrected to the usual mesh by the change that r²SCAN shows between the two, which in a metal leaves it uncertain by 5 to 20 meV per atom.", "Elemental U has several states of the f electrons in r²SCANh, and we haven't checked that the lowest is found. So a formation energy is less sure than usual."], "values": {"volume_Å3_per_atom": 16.3, "density_g_per_cm3": 8.21, "formation_energy_eV_per_atom": -0.361, "band_gap_eV": 0.0, "magnetic_order": "antiferromagnetic", "net_spin_moment_μB_per_formula_unit": 0.0, "largest_atomic_spin_moment_μB": 1.4}, "structure": {"cell": {"a": 4.025}, "sites": [["U", "1a", 0, 0, 0], ["Si", "3c", 0, 0.5, 0.5]], "relaxed_in": "r²SCANh", "starting_structure": "a measured one from the Crystallography Open Database", "before_relaxation": {"space_group": "Pm-3m", "cell": {"a": 4.036}, "sites": [["U", "1a", 0, 0, 0], ["Si", "3c", 0, 0.5, 0.5]]}}, "measured": ["Measured at an unlisted temperature: a = 4.036 Å (Fiz.-Khim. Splavov Tugoplavkikh Soedin. Toriem Uranom, page 123, 1972; COD 1539619). The relaxed volume is 0.8% smaller."], "notes_on_the_results": {"notes": ["Relaxed USi₃: space group Pm-3m, 4 atoms in the primitive cell, 16.30 Å³ per atom, 8.21 g/cm³", "Neighbours: U has 12 Si at 2.85 Å [cuboctahedron]. Si has 4 U at 2.85 Å and 8 Si at 2.85 Å [cuboctahedron].", "Formation energy: −0.361 eV per atom, from α-U (space group Cmcm) and Si (space group Fd-3m).", "Magnetism: antiferromagnetic, with no net moment. Spins are opposed in 1/3 of the U–U pairs at 4.03 Å and in 2/3 at 5.69 Å. The spins form alternating (100) layers, 4.0 Å apart. The moments within atomic spheres, whose radii are about 0.4 of each atom's shortest bond and so grow with it, are U ±1.40 μB. This order is the lowest that a search in r²SCAN found from five collinear starts. In r²SCAN itself, the best order with opposed spins lies 34 meV per U below parallel spins.", "This order strains the crystal by up to 0.8%, which is averaged out in the structure above.", "r²SCAN had relaxed the crystal to 16.31 Å³ per atom.", "Band gap (r²SCANh): none, so it is a metal."]}, "run_times": {"this_calculation": ["r²SCAN single point, 15 runs: from 3 s (4 atoms, 500 k-points, light settings) to 49 s (8 atoms, 648 k-points, spin-polarised) on 4 vCPUs, summing to 4.6 min.", "r²SCAN relaxation, 3 runs (4 atoms, 4 steps): from 26 s (3,456 k-points) to 38 s (686 k-points, spin-polarised) on 4 vCPUs (AMD EPYC), summing to 97 s.", "r²SCAN relaxation (8 atoms, 294 k-points, spin-polarised, 5 steps): 29 s on 16 vCPUs (AMD EPYC).", "r²SCANh single point, 3 runs: from 27 s (4 atoms, 432 k-points) to 3.3 min (8 atoms, 216 k-points, spin-polarised) on 16 vCPUs (AMD EPYC), summing to 6.0 min.", "PBEsol+U single point, 4 runs (8 atoms, 18 k-points, spin-polarised): 5 to 9 s each on 4 vCPUs (Intel Xeon), summing to 31 s.", "PBEsol+U search for the lowest filling of the orbitals (8 atoms, 18 k-points, spin-polarised, light settings): 4 s on 4 vCPUs (Intel Xeon).", "r²SCANh relaxation (8 atoms, 216 k-points, spin-polarised, 4 steps): 6.2 min on 16 vCPUs (AMD EPYC).", "Together these used 3.8 vCPU-hours."]}}